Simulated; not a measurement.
{"formula": "KSnSb", "space_group": "P6_3mc", "property": "refractive index and optical absorption", "method": {"name": "r²SCAN+rVV10 by independent particles, moved to HSE06's gap, without excitons, local fields, phonons or spin–orbit coupling", "program": "dft", "known_error": "In our tests on 54 crystals with direct gaps over 1.2 eV, it missed the refractive index measured below the gap by 3% on average, while Abbe numbers were about a quarter too high, and absorption near the edge was often only half the measured."}, "notes": ["If p, d or f levels of Sb form a band edge, spin–orbit coupling mixes them, which can shrink the spread between polarisations.", "The remaining notes are on the crystal's structure and ground state.", "Without spin–orbit coupling, a narrow gap in r²SCAN+rVV10 of a compound of Sb, Te, Hg or Tl can be too wide as well as too narrow.", "With spin–orbit coupling a gap in r²SCAN+rVV10 is usually too narrow, so it needn't be nearer the real one than the gap without."], "caution": "Some of these results are doubtful; see the notes after them.", "values": {"refractive_index_at_long_wavelengths": 3.22, "electronic_permittivity": 10.3, "refractive_index_at_589_nm": 4.41, "refractive_index_at_589_nm_by_polarisation": {"across c": 4.83, "along c": 3.41}, "birefringence_at_long_wavelengths": 0.474, "birefringence_at_589_nm": 1.421, "abbe_number": null, "onset_of_direct_absorption_at_1_per_μm_eV": 1.35, "onset_above_band_gap_eV": 0.57, "onset_of_direct_absorption_at_10_per_μm_eV": 2.01, "direct_absorption_at_589_nm_per_μm": 19, "efficiency_of_an_ideal_solar_cell_0.5_μm_thick_by_direct_absorption_percent": 19.1}, "structure": {"cell": {"a": 4.381, "c": 12.975}, "sites": [["K", "2b", "1/3", "2/3", 0], ["Sn", "2a", 0, 0, 0.2009], ["Sb", "2b", "1/3", "2/3", 0.3106]], "relaxed_in": "r²SCAN+rVV10", "starting_structure": "a measured one from the Crystallography Open Database"}, "measured": ["The measured optical gap is 0.54 eV, from a Tauc plot for an indirect gap, at an unstated temperature, by diffuse reflectance, taken here to be of the form with space group P6_3mc (Arguilla et al., Journal of Materials Chemistry C, 2017).", "A measured optical gap includes the effect of vibrations, which usually narrow it, by as much as 1 eV in the widest gaps. The exciton's binding lowers it too, and only some calculations include that. It can lie above a calculated one where the gap is indirect or forbidden, or where it is read from a Tauc plot, which depends on the kind of transition that is assumed."], "ground_state": {"method": "r²SCAN+rVV10", "program": "dft", "energy_above_hull_meV_per_atom": 0, "magnetic_order": "none"}, "notes_on_the_results": {"notes": ["Every transition is moved up by 0.16 eV, which makes the least direct gap 0.79 eV, as in HSE06. That is also its band gap, to within 0.02 eV.", "The transition across r²SCAN+rVV10's least direct gap, at Γ, is allowed: its Kane energy 2|p|²/m is 1.64 eV, as a mean over polarisations (0.00 across c and 4.9 along c).", "Direct absorption that is under 1 per μm, but can still matter in a thick piece, begins at the least direct gap of 0.79 eV.", "Some polarisation reaches 1 per μm at 0.84 eV, and at 1.48 eV all of them do, a spread of 0.65 eV. By axis, it is first reached at 1.48 eV across c and 0.84 eV along c.", "Up to 8 eV, the mean ε₂, smoothed, has peaks of 19 at 3.3 eV and 2.2 at 7.2 eV.", "Light of 589 nm lies above the direct gap, so the index there is the real part of a complex one, which we haven't tested and which can change fast with the wavelength. The mean index rises by 0.5409 from 656 to 486 nm, for an Abbe number of 6.3, which doesn't count, since the crystal absorbs at or near those wavelengths.", "Sunlight (AM1.5G) offers 55.9 mA/cm² above the band gap of 0.78 eV, of which a film 500 nm thick on a mirror, with no reflection at its front, absorbs 42.4. With only the radiative loss of a perfect absorber with that gap, a film's efficiency would be 19.1%.", "Spin–orbit coupling, which is left out, narrows the least direct gap by 0.10 eV, and may move the onsets by as much.", "The onsets share the error of HSE06's gap. In our tests on 27 semiconductors to which it gave under 1 eV, HSE06 missed the measured gap by 0.2 eV on average."]}, "run_times": {"this_property": ["HSE06 single point with band energies (6 atoms, 108 k-points, bands at 4 k-points): 35 s on 16 vCPUs (AMD EPYC).", "r²SCAN+rVV10 single point with independent-particle optics, 2 runs (6 atoms, 192 k-points): 16 s (1 k-point for the optics, 11 empty bands) and 2.5 min (38 empty bands) on 4 vCPUs (AMD EPYC).", "Together these used 20 vCPU-minutes."]}}